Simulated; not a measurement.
{"formula": "CePO4", "space_group": "P6_222", "property": "Bader charges", "method": {"name": "r²SCAN+U (U = 1 eV on Ce), with Bader's analysis of the density", "program": "our DFT code", "known_error": "In our tests on over 100 crystals, our DFT code's and VASP's mean charges of an element differed by 0.01 e in the median, and by about 0.3 e at most, in perchlorates, where our DFT code's match a calculation with all the electrons."}, "notes": ["A Bader charge is not an oxidation state: in a salt it's usually smaller, and in an alloy it also counts how the atoms share the space.", "Our own script averages the atoms' charges, and gives any maximum of the density on a bond between two like atoms of a non-metal or metalloid to those atoms.", "The remaining notes are on the crystal's structure and ground state.", "A real form can lie above another if it is made at high pressure or temperature. DFT can also misrank two forms, as r²SCAN puts rutile above anatase, and hcp Co above bcc.", "In our tests on UO₂, CeO₂ and CeF₃, the gap in r²SCAN+U was about 1 to 3 eV too narrow (against the measured gaps in Chen and Kaltsoyannis, J. Phys. Chem. C 126, 11426, 2022; Lukens et al., Chemical Science, 2023; and Itoh et al., Journal of Luminescence, 2009).", "r²SCAN+U can choose the wrong magnetic order, or give one to a crystal that really has none."], "caution": "The crystal's structure or ground state is in some doubt; see the notes after the results.", "values": {"mean_charges_e": {"Ce": 2.3, "P": 3.88, "O": -1.55}, "mean_basin_volumes_Å3": {"Ce": 18.0, "P": 2.8, "O": 16.2}}, "structure": {"cell": {"a": 7.167, "c": 6.445}, "sites": [["Ce", "3c", 0.5, 0, 0], ["P", "3d", 0.5, 0, 0.5], ["O", "12k", 0.1369, 0.4469, 0.3128]], "relaxed_in": "r²SCAN+U (U = 1 eV on Ce)", "starting_structure": "a calculated one from the Materials Project"}, "ground_state": {"method": "r²SCAN+U", "program": "our DFT code", "energy_above_hull_meV_per_atom": 30, "magnetic_order": "ferrimagnetic", "kind_of_order_is_decided_in_this_method": false}, "notes_on_the_results": {"notes": ["The basins leave out 10% of the cell, where the density is under 0.001 electrons per bohr³.", "The remaining notes are on the crystal's structure and ground state.", "The crystal lies 30 meV per atom above another structure of this formula, a measured one (COD 9001648) in space group P2_1/c.", "The magnetic order is undecided, since the lowest states are too close to rank with confidence.", "The gap depends on the order: in r²SCAN+U and on the same k-points, another state, with opposed spins and no net moment, has a gap that is 0.08 eV wider."]}, "run_times": {"this_property": ["Our DFT code, r²SCAN+U single point with Bader charges (18 atoms, 162 k-points, spin-polarised): 72 s on 16 vCPUs (AMD EPYC)."]}}